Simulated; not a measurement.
{"formula": "Na3Ag2Sn4", "space_group": "C2/m", "property": "Mössbauer parameters", "of": {"nucleus": "119Sn"}, "method": {"name": "r²SCAN", "program": "dft", "known_error": "In our tests its isomer shifts missed 27 measured ones by 0.12 mm/s on average, and its splittings were typically a quarter off, and too large for tin(II)."}, "notes": ["The parameters are for atoms at rest. Velocities are for the γ ray of 23.87 keV. The splitting has the sign of eQVzz, for the excited level's tabulated quadrupole moment Q of −132 mb (Stone, IAEA, INDC(NDS)-0833, 2021). A site's number counts its element's sites in the structure's order.", "The isomer shift is against CaSnO₃ or SnO₂, from the density at the nucleus by a straight line that is fitted to the measured shifts of 27 sites. How well it ranks similar crystals hasn't been tested.", "Spin–orbit coupling is left out, which can move the gradients at and beside Sn. In our tests it moved some heavy elements' by next to nothing, and Bi's in Bi₂Se₃ by over half."], "values": {"sites": {"Sn1": {"isomer_shift_mm_per_s": 2.02, "quadrupole_splitting_mm_per_s": 0.8, "Vzz_1e21_V_per_m2": -9.23, "asymmetry": 0.51, "Vzz_axis": "along b"}, "Sn2": {"isomer_shift_mm_per_s": 2.17, "quadrupole_splitting_mm_per_s": 0.87, "Vzz_1e21_V_per_m2": -10.3, "asymmetry": 0.3, "Vzz_axis": "towards a neighbouring Ag"}}, "mean_isomer_shift_mm_per_s": 2.09}, "structure": {"cell": {"a": 11.172, "b": 4.762, "c": 9.368, "beta": 114.63}, "sites": [["Na", "2a", 0, 0, 0], ["Na", "4i", 0.3188, 0, 0.3744], ["Ag", "4i", 0.4098, 0, 0.7385], ["Sn", "4i", 0.0165, 0, 0.3533], ["Sn", "4i", 0.2535, 0, 0.9048]], "relaxed_in": "r²SCAN", "starting_structure": "a calculated one from the Alexandria database"}, "ground_state": {"method": "r²SCAN", "program": "dft", "energy_above_hull_meV_per_atom": 4, "magnetic_order": "none"}, "notes_on_the_results": {"notes": ["By Löwdin's projections, Sn1's valence shell holds 1.54 s and 3.22 p electrons, of which the p orbital along the axis of Vzz holds 1.23 electrons, and the two across it 0.99 each on average; Sn2's valence shell holds 1.53 s and 2.93 p electrons, of which the p orbital along the axis of Vzz holds 1.14 electrons, and the two across it 0.90 each on average. These counts move charge from anions to cations, so they compare only between sites with like neighbours, and to about 0.03 electron. In our tests such counts followed large changes of a gradient, but not always those of about 10%. In a few test crystals an s electron was worth about +3.6 mm/s of shift, and a p electron −0.4."]}, "run_times": {"this_property": ["r²SCAN single point with electric field gradients, 2 runs (9 atoms): 25 s (980 k-points) and 47 s (1,944 k-points) on 16 vCPUs (Intel Xeon).", "r²SCAN single point (9 atoms, 480 k-points): 19 s on 16 vCPUs (Intel Xeon).", "Together these used 24 vCPU-minutes."]}}